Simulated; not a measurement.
{"formula": "Ba2LaTaO6", "space_group": "P2_1/c", "property": "point defect", "of": {"defect": "W on Ta's site"}, "method": {"name": "r²SCAN supercell at one k-point, searched from several starting structures in PBEsol, relaxed in VASP, given its energies by single points in our DFT code, corrected for its size, and set against HSE06's band edges", "program": "VASP 6.6.1 for the supercells' structures, with our DFT code for their energies, our DFT code for the band edges and the permittivity, and pydefect 0.10.1 for the correction", "known_error": "Twenty donors' levels were 0.15 eV from measured ones on average, but the seven deeper than 0.1 eV were 0.4 off and the worst 1.4; formation energies were 0.5 eV off for Schottky and Frenkel pairs, nearly all in halides, and a like calculation of neutral oxygen vacancies was 0.8 eV off. All those tests but the oxygen vacancies' had VASP's energies for the supercells, and not our DFT code's. The cells weren't relaxed again in our DFT code, which would usually change the energies only slightly. A capture's relaxation and emission peak are more sensitive to that."}, "notes": ["Charges from +1 to −3 were calculated, in a supercell of 80 atoms whose images lie 12.2 Å apart. There, at one mean-value k-point, away from Γ, VASP relaxed 16 defect structures with PBEsol, and then, with r²SCAN, the best at each charge that the defect held. A relaxation stops, often at its first step in the second functional, once it is predicted to gain under 4 meV more in the first or 8 meV in the second, and that gain is counted. One that runs out of steps may have up to 50 meV left. The size correction (after Kumagai and Oba) uses a static permittivity of 31 to 47 by axis.", "Each charge's spin was chosen at a k-point that splits degenerate levels, and in PBEsol unless another came close there, so a higher one may be the true one. Only the nearest neighbours are listed, so longer bonds may be left out. In such a compound of Ta, HSE06's gap may be too wide as well as too narrow, and the levels' depths err with it. The edges' error also passes into the formation energies of charged states, and of those with a shallow or localised carrier.", "Spin–orbit coupling is left out, though it is strong in the 5d shell of W, so any level or spin that involves that shell is less sure.", "The remaining notes are on the crystal's structure and ground state.", "In a wide-gap oxide of Ti, V, Nb, Ta, Mo or W, the gap in r²SCAN is typically 0 to 15% below the measured edge of absorption, by our tests."], "caution": "Some of these results are doubtful; see the notes after them.", "values": {"host_band_gap_eV": 5.09, "stable_charges": [1, 0, -1, -2], "further_charges_may_be_stable": true, "transition_levels": [{"charges": "+1/0", "above_valence_band_eV": 4.01, "below_conduction_band_eV": 1.08}, {"charges": "0/-1", "above_valence_band_eV": 4.43, "below_conduction_band_eV": 0.66}, {"charges": "-1/-2", "above_valence_band_eV": 4.72, "below_conduction_band_eV": 0.37}], "formation_energy_with_fermi_level_at_valence_band_top_eV": {"+1": -3.37, "0": 0.64, "-1": 5.07, "-2": 9.79, "-3": 15.77}, "formation_energy_with_fermi_level_in_mid_gap_eV": -0.83, "growth_for_these_energies": {"favours_the_defect": "most", "chemical_potentials_from_elements_at_0_K_eV": {"W": 0.0, "Ta": -2.95}, "in_equilibrium_with": ["elemental W", "solid La₂O₃ from the Materials Project", "solid Ba₃WO₆ (structure by analogy)", "solid Ba₂WO₅ from the Materials Project"]}, "unpaired_electrons": {"+1": 0, "0": 1, "-1": 2, "-2": 3}, "capture_of_a_carrier": {"charge_before": 0, "captures": "hole", "zero_phonon_line_eV": 4.01, "relaxation_energy_eV": 0.95, "mean_phonon_energy_meV": 82, "huang_rhys_factor": null, "classical_barrier_to_nonradiative_capture_eV": null, "emission_peak_if_radiative_eV": 3.06, "emission_width_at_300_K_eV": 0.68}}, "structure": {"cell": {"a": 6.165, "b": 6.097, "c": 10.537, "beta": 125.15}, "sites": [["Ba", "4e", 0.2585, 0.0067, 0.752], ["La", "2a", 0, 0, 0], ["Ta", "2d", 0.5, 0, 0.5], ["O", "4e", 0.2029, 0.0045, 0.2737], ["O", "4e", 0.3053, 0.7222, 0.0387], ["O", "4e", 0.3227, 0.2395, 0.5391]], "relaxed_in": "r²SCAN", "starting_structure": "a calculated one from the Materials Project"}, "ground_state": {"method": "r²SCAN", "program": "our DFT code", "energy_above_hull_meV_per_atom": 0, "magnetic_order": "none"}, "notes_on_the_results": {"notes": ["Aligned by the mean electrostatic potential, HSE06's valence-band top lies 0.72 eV below r²SCAN's, and its conduction-band bottom 0.23 eV above r²SCAN's, whose gap is 4.15 eV with the supercell's settings. These values leave out spin–orbit coupling, which narrows the ground state's gap by 0.02 eV. Unless it is said below, a deep level stays put while those edges move, so its depth changes by that edge's shift.", "The formation energies and levels are from single points in our DFT code with r²SCAN, at the same k-point, on the structures that VASP relaxed: the perfect cell's and the defect's at charges of +1, 0, −1, −2 and −3. The elements' energies are our DFT code's too, as the chemical potentials are. The structures, the spins, the orbitals that decide which states count and the relaxation that follows a capture are VASP's. So are r²SCAN's own gap and band edges above, and the energy by which the perfect crystal traps a carrier, which therefore compares only roughly with the energies here.", "At a charge of +1, it has 6 O at 1.93 Å, where Ta had 6 O at 2.00 Å. At a charge of 0, with one unpaired electron and 80% of the atoms' spin on one W, it has 6 O at 1.93 to 2.01 Å, where Ta had 6 O at 2.00 Å. At a charge of −1, with two unpaired electrons and 84% of the atoms' spin on one W, it has 6 O at 2.02 to 2.07 Å, where Ta had 6 O at 2.00 Å. At a charge of −2, with three unpaired electrons and 81% of the atoms' spin on one W, it has 6 O at 2.08 Å, where Ta had 6 O at 2.00 Å.", "At a charge of 0 the defect can capture a hole from the valence-band top, which frees 4.01 eV. The atoms then move, by 2.3 amu^½ Å in mass-weighted distance, and give 0.95 eV to phonons, so the emission peaks at 3.06 eV. Of that relaxation, 0.37 eV is the correction for the cell's size, mostly for the ions' polarisation beyond it. The motion and its forces are only those within the cell. By the forces that set off that motion, the phonons' mean energy is 82 meV. That makes the band 0.66 eV wide at half its height in the cold, and 0.68 eV at 300 K. The classical barrier to capture and the Huang–Rhys factor are too sensitive to the small forces that were left on the initial structure to be given. Any error in HSE06's gap passes into these energies. Stiff modes rule the phonons' mean energy, so a Huang–Rhys factor made from it would be a lower bound. This isn't the light of a transition within W's own d or f shells, which wasn't calculated. The hole is taken from its band's edge, though by this method it first traps itself in this crystal, by 0.67 eV, which would lower the zero-phonon line by as much. In our tests in GaN, this method's emission peaks were 0.15 to 0.9 eV too low.", "Where W has a partly filled d or f shell, its levels are less sure, since r²SCAN misplaces such a shell. At a charge of −3 a state with two unpaired electrons lay lowest in PBEsol, but had some of its charge in a band. So the one that was kept, with no unpaired electrons, may be an excited state, and that charge more stable than it seems.", "O₂ is taken as no richer than at 1000 K and 1 bar, and all else is at 0 K. With the Fermi level less than 3.37 eV above the valence-band top, or less than 0.20 eV below the conduction-band bottom, its energy is below zero, so it would form until it had pushed the Fermi level back."]}, "run_times": {"this_property": ["Our DFT code, r²SCAN single point (20 atoms, 36 k-points): 9 s on 4 vCPUs (AMD EPYC).", "Our DFT code, r²SCAN single point (20 atoms, 108 k-points): 12 s on 16 vCPUs (AMD EPYC).", "Our DFT code, HSE06 single point with band energies (20 atoms, 18 k-points, bands at 4 k-points): 1.7 min on 16 vCPUs (AMD EPYC).", "Our DFT code, r²SCAN single point with band energies (20 atoms, 75 k-points, bands at 4 k-points): 13 s on 4 vCPUs (AMD EPYC).", "Our DFT code, r²SCAN DFPT Γ-point phonons, permittivity and Born charges with their ground state (20 atoms, 36 k-points, further k-points of its own for the field's response): 80 s on 16 vCPUs (AMD EPYC).", "pydefect, finite-size charge corrections, 21 runs: 2 to 3 s each on 4 vCPUs, summing to 48 s.", "Our DFT code, r²SCAN single point, 6 runs (80 atoms, 1 k-point): from 20 s to 2.6 min (spin-polarised, charged cell) on 4 vCPUs (Intel Xeon), summing to 9.8 min.", "Its runs, timed or not, include those on the perfect crystal, and any on an element, but not those behind its hull of competing phases."]}}